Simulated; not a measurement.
{"formula": "KNa2NiO2", "space_group": "I4/mmm", "property": "effective masses", "method": {"name": "r²SCAN without spin–orbit coupling or phonons, as the bare bands' conductivity masses, averaged over each edge's carriers at 300 K", "program": "The DFT code and BoltzTraP2 26.3.1"}, "notes": ["A carrier's mass is the harmonic mean over directions.", "The distance to the next band is the least at one k-point, among the states within 0.1 eV of the edge.", "The masses are averaged over magnetic domains.", "The moments are held in their order, which a real crystal may have lost at 300 K. Another order, even of nearly the same energy, can halve or double a heavy mass.", "Values are capped at 50 mₑ. A heavier mass is only rough, and the interpolation's noise can make it far too light.", "The remaining notes are on the crystal's structure and ground state.", "r²SCAN can choose the wrong magnetic order, or give one to a crystal that really has none."], "caution": "Some of these results are doubtful; see the notes after them.", "structure": {"cell": {"a": 4.621, "c": 9.083}, "sites": [["K", "2a", 0, 0, 0], ["Na", "4d", 0, 0.5, 0.25], ["Ni", "2b", 0, 0, 0.5], ["O", "4e", 0, 0, 0.3069]], "relaxed_in": "r²SCAN", "starting_structure": "a calculated one from the Materials Cloud three-dimensional crystals database, as copied in the data set Massive Atomic Diversity"}, "values": {"electron_mass_mₑ": 31, "electron_masses_by_direction_mₑ": {"in the ab plane": "over 50", "along c": 17}, "electron_density_of_states_mass_mₑ": 19, "effective_density_of_conduction_states_at_300_K_per_cm3": 2e+21, "distance_to_the_next_conduction_band_of_its_spin_eV": 0.72, "hole_mass_mₑ": 9.3, "hole_masses_by_direction_mₑ": {"in the ab plane": 11, "along c": 6.8}, "hole_density_of_states_mass_mₑ": 7.7, "effective_density_of_valence_states_at_300_K_per_cm3": 5.4e+20, "distance_to_the_next_valence_band_of_its_spin_eV": 0.49}, "ground_state": {"method": "r²SCAN", "program": "dft", "energy_above_hull_meV_per_atom": 18, "magnetic_order": "antiferromagnetic", "kind_of_order_is_decided_in_this_method": false}, "notes_on_the_results": {"notes": ["Electrons: 51 mₑ in the ab plane and 16.9 along c, with a harmonic mean of 30.5. Their density-of-states mass, with all bands and valleys, is 18.6 mₑ. At the edge's own wavevector, the next band of its spin lies 0.82 eV higher. Among the states within 0.1 eV of the edge, that vertical distance falls to about 0.72 eV.", "The gap of these bands, 0.80 eV, is well under HSE06's, 2.96, but HSE06 can overstate the gaps of such compounds, so either may be the nearer.", "The magnetic cell is twice as large as the crystal's primitive cell. That folds the bands, so the next band can be the same one, brought from another wavevector.", "The remaining notes are on the crystal's structure and ground state.", "The magnetic order is undecided, since the lowest states are too close to rank with confidence.", "The gap depends on the order: in r²SCAN and on the same k-points, another state, with a net moment of 1.0 μB per formula unit, has a gap that is 0.10 eV narrower.", "In its magnetic order, a distortion shifts atoms by up to 0.03 Å, which is averaged out in the structure that is given.", "Without a U, the gap in r²SCAN of a compound with moments on an open d shell can be several times too narrow."], "on_the_method": {"known_error": "We have no test on magnets or on bands as narrow as its electrons' and holes', whose masses depend strongly on the functional, and whose real carriers often hop as small polarons."}}, "run_times": {"this_property": ["r²SCAN single point with band energies, 4 runs (12 atoms, 256 k-points, spin-polarised): from 17 s (bands at 94 k-points) to 29 s (bands at 320 k-points) on 16 vCPUs (AMD EPYC), summing to 91 s.", "BoltzTraP2, band interpolation and Boltzmann transport (12 atoms, 4 bands, 139 irreducible k-points): 3 s on 4 vCPUs (AMD EPYC).", "Together these used 24 vCPU-minutes."]}}